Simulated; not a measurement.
{"formula": "Y4SiPS2", "space_group": "P2/m", "property": "plasma frequency and Fermi velocity", "method": {"name": "r²SCAN", "program": "The DFT code and BoltzTraP2 26.3.1", "known_error": "In our tests on 28 metals, its plasma frequencies missed the measured ones by 13% in the median and were mostly too high, most of all in the magnets Fe and FeSn, at 1.7 and 2.6 times the measured."}, "notes": ["BoltzTraP2 interpolated the bands from 2194 irreducible k-points. The sums over the Fermi surface are at 300 K, without spin–orbit coupling. The plasma frequency is Drude's, unscreened. All electrons are taken to have one mean free path λ, which isn't calculated. Correlations that make electrons heavier are left out."], "values": {"plasma_frequency_eV": 3.89, "rms_fermi_velocity_1e5_m_per_s": 7.81, "resistivity_times_mean_free_path_1e-16_ohm_m2": 25.4, "lowest_plasma_frequency_eV": 3.81, "highest_plasma_frequency_eV": 3.96, "resistivity_times_mean_free_path_along_best_axis_1e-16_ohm_m2": 24.7, "resistivity_times_mean_free_path_along_worst_axis_1e-16_ohm_m2": 26.5}, "structure": {"cell": {"a": 6.94, "b": 4.009, "c": 6.945, "beta": 109.49}, "sites": [["Y", "2m", 0.2415, 0, 0.7475], ["Y", "2n", 0.2441, 0.5, 0.2485], ["Si", "1a", 0, 0, 0], ["P", "1f", 0, 0.5, 0.5], ["S", "1e", 0.5, 0.5, 0], ["S", "1g", 0.5, 0, 0.5]], "relaxed_in": "r²SCAN", "starting_structure": "a calculated one from the Alexandria database"}, "ground_state": {"method": "r²SCAN", "program": "dft", "energy_above_hull_meV_per_atom": 15, "magnetic_order": "none"}, "notes_on_the_results": {"notes": ["The plasma frequency is 3.96 eV at 8° from c, 3.90 along b and 3.81 at 8° from the normal to the bc plane, with a root mean square of 3.89. On their own k-mesh, these sums have 0.22 states per eV and atom at the Fermi level.", "The resistivity times λ is 24.7 × 10⁻¹⁶ Ω m² along b, 25.1 at 10° from the normal to the ab plane and 26.5 at 10° from a, with a harmonic mean of 25.4."]}, "run_times": {"this_property": ["r²SCAN single point with band energies, 7 runs (8 atoms, 250 k-points): from 7 s (bands at 113 k-points) to 26 s (bands at 2,194 k-points) on 16 vCPUs (AMD EPYC), summing to 87 s.", "BoltzTraP2, band interpolation and Boltzmann transport, 4 runs (8 atoms, 2 bands): from 4 s (298 irreducible k-points) to 25 s (2,194 irreducible k-points) on 4 vCPUs (AMD EPYC), summing to 39 s.", "Together these used 26 vCPU-minutes."]}}